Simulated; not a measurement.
{"formula": "DyCoC", "space_group": "P4_2/mmc", "property": "altermagnetism and spin splitting", "method": {"name": "r²SCAN", "program": "our DFT code", "known_error": "Its classing of a given order agreed with a second analysis for all 137 antiferromagnets in our tests, so it is as sure as the calculated order and structure."}, "notes": ["In the calculated order, spins are opposed in half of the Co–Co pairs at 3.46 Å and in half at 3.63 Å. The real crystal's pattern can be another.", "The class leaves out the moments of the 4f electrons that are held in the core, and so holds only while those have no order of their own.", "The remaining notes are on the crystal's structure and ground state.", "Dy is calculated as trivalent, with its 4f electrons held in the core, so their moment and levels are left out. Its PAW file is pslibrary's, regenerated with an added f projector that was set by agreement with VASP.", "r²SCAN can give a metal moments that are too large, or that the real one lacks, and can choose the wrong order."], "structure": {"cell": {"a": 3.626, "c": 6.91}, "sites": [["Dy", "2e", 0, 0, 0.25], ["Co", "2b", 0.5, 0.5, 0], ["C", "2c", 0, 0.5, 0]], "relaxed_in": "r²SCAN", "starting_structure": "a calculated one from the Materials Project"}, "values": {"is_altermagnet_without_4f_moments": false, "largest_spin_moment_within_a_sphere_without_4f_moments_μB": 1.33, "best_other_order_less_best_altermagnet_meV_per_magnetic_atom": -144}, "ground_state": {"method": "r²SCAN", "program": "our DFT code", "energy_above_hull_meV_per_atom": 0, "magnetic_order_without_4f_moments": "antiferromagnetic"}, "notes_on_the_results": {"notes": ["It isn't an altermagnet, since a translation takes one spin's atoms to the other's, which makes the two spins' bands the same at every k-point. Of the orders that were searched, the best altermagnet lies 144 meV per Co higher. That compares the best order of each sort on the structure and k-points of the search's rougher runs, and so leaves out what each gains by relaxing."]}}